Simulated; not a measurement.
{"formula": "ScNiAl2", "space_group": "Cmcm", "property": "surface energy and work function", "of": {"face": "(0 0 1)", "termination": "Al, with ScNi at 1.32 Å beneath it as cut"}, "method": {"name": "r²SCAN on a slab", "program": "dft", "known_error": "In our r²SCAN tests, work functions were 0.2 eV too low on average and up to 0.7 (37 faces of 16 crystals), and five elements' mean surface energies within 21% of measurement; compounds' are untested."}, "notes": ["The slab has no spin, so any moment that Ni would take up at the face is left out.", "The surface stress is rough: in our test on one face of a metal, it went from 0.8 to 1.9 N/m with the mesh and the thickness.", "The slab is bare and stoichiometric. A learned potential (PET-OMat) chose its cut and starting positions, from which r²SCAN relaxed it. A reconstruction may have been missed, and no other thickness was tried."], "structure": {"cell": {"a": 3.99, "b": 9.498, "c": 6.656}, "sites": [["Sc", "4c", 0, 0.0662, 0.25], ["Ni", "4c", 0, 0.7897, 0.25], ["Al", "8f", 0, 0.3518, 0.0513]], "relaxed_in": "r²SCAN", "starting_structure": "a calculated one from the Materials Project", "slab": {"atoms": 16, "thickness_A": 13.3, "surface_cell": {"a": 3.99, "b": 5.15, "gamma": 67.2}}}, "values": {"surface_energy_J_per_m2": 2.07, "work_function_eV": 4.06, "tensile_surface_stress_averaged_over_directions_N_per_m": 1.5, "outer_atoms_move_out_from_slab_middle_A": {"Al": -0.09}}, "ground_state": {"method": "r²SCAN", "program": "dft", "energy_above_hull_meV_per_atom": 0, "magnetic_order": "none"}, "notes_on_the_results": {"notes": ["The cut breaks 21.1 Sc–Al (2.93 Å), 15.8 Al–Al (2.86 to 2.90 Å), 10.6 Ni–Al (2.41 Å) and 5.3 Sc–Sc (3.56 Å) bonds per nm², for the two new faces together."]}, "run_times": {"this_property": ["The learned potential PET-OMat, first guess at the structure, which DFT may not use (8 atoms): 9 s on 4 vCPUs (Intel Xeon).", "The learned potential PET-OMat, screening and relaxations of candidate slabs, 3 runs (at most 112 atoms): from 25 s (1 face) to 2.4 min (13 faces) on 16 vCPUs, summing to 3.3 min.", "r²SCAN relaxation in a fixed cell, 3 runs (cell with vacuum, 4 steps): from 23 s (24 atoms, 60 k-points) to 25 s (16 atoms, 100 k-points) on 16 vCPUs (AMD EPYC), summing to 72 s.", "r²SCAN single point, 6 runs: from 10 s (8 atoms, 1,764 k-points) to 32 s (8 atoms, 1,666 k-points) on 16 vCPUs (AMD EPYC), summing to 2.0 min.", "Together these used 1.8 vCPU-hours.", "These runs were for 3 cuts of its faces together."]}}